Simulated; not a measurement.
{"formula": "BaZnPF", "space_group": "P4/nmm", "property": "point defect", "of": {"defect": "La on Ba's site"}, "method": {"name": "HSE06 supercell at one k-point, with the atoms held where r²SCAN left them after a search in PBEsol, and corrected for its size", "program": "VASP 6.6.1, with our DFT code for the band gap and the permittivities, and pydefect 0.10.1 for the correction"}, "notes": ["Charges from +1 to −1 were calculated, in a supercell of 64 atoms whose images lie 11.7 Å apart. There, at one mean-value k-point, away from Γ, VASP relaxed eight defect structures with PBEsol, and then, with r²SCAN, the best at each charge that the defect held. A relaxation stops, often at its first step in the second functional, once it is predicted to gain under 4 meV more in the first or 8 meV in the second, and that gain is counted. One that runs out of steps may have up to 50 meV left. The size correction (after Kumagai and Oba) uses a static permittivity of 12.8 to 17.4 by axis.", "Only the nearest neighbours are listed, so longer bonds may be left out.", "A shallow level's depth isn't the hybrid's own, since the model takes its mass and permittivity from the study in r²SCAN."], "caution": "Some of these results are doubtful; see the notes after them.", "structure": {"origin_choice": 2, "cell": {"a": 4.141, "c": 9.497}, "sites": [["Ba", "2c", 0.25, 0.25, 0.3312], ["Zn", "2a", 0.75, 0.25, 0], ["P", "2c", 0.25, 0.25, 0.8531], ["F", "2b", 0.75, 0.25, 0.5]], "relaxed_in": "r²SCAN", "starting_structure": "a measured one from the Crystallography Open Database"}, "values": {"host_band_gap_eV": 1.23, "stable_charges": [1, 0], "further_charges_may_be_stable": true, "transition_levels": [{"charges": "+1/0", "above_valence_band_eV": 1.21, "below_conduction_band_eV": 0.01, "kind": "shallow donor"}]}, "ground_state": {"method": "r²SCAN", "program": "our DFT code", "energy_above_hull_meV_per_atom": 0, "magnetic_order": "none"}, "notes_on_the_results": {"notes": ["VASP then ran HSE06 on two of the defect's structures and on the perfect cell, with the atoms held. Those are the states that were stable in r²SCAN or might become so, with any other spin that lay lowest in PBEsol but that neither of the two could hold, and the hybrid hasn't tested any other charge. The valence-band top is the perfect cell's highest level, moved by r²SCAN's step from its k-point to the true top, and the gap of 1.2 eV is HSE06's by our DFT code.", "As the Fermi level rises through the gap, the defect's charge goes from +1 to 0. (+1/0) is shallow: no deeper state of its electron was found, and a hydrogen-like model with a calculated band mass of 0.26 free-electron masses binds it by roughly 0.014 eV. No negative state was found to be stable in the gap.", "Counting from the valence-band top, the study from r²SCAN's energies, in the same gap, has (+1/0) shallow, about 0.014 eV from the conduction-band bottom by a hydrogen-like model.", "At a charge of +1, it has 4 F at 2.39 Å and 4 P at 3.34 Å, where Ba had 4 F at 2.62 Å and 4 P at 3.41 Å.", "In HSE06 some of the charge is in a band at a charge of 0, so that state is left out.", "Where La has a partly filled d or f shell, its levels are less sure, since its structures and spins come from semilocal functionals, and a hybrid too can misplace such a shell. At a charge of −1 the extra electrons spread widely from each of the search's usual starting structures that settled in PBEsol, whose conduction band lies too low. So three distorted starting structures were relaxed again at a k-point where that band lies 0.69 eV higher. None gave a settled structure with those electrons localised in the gap. A DX centre isn't ruled out.", "These further numbers aren't settled. A state at a charge of 0 isn't counted, since some of the charge is in a band. If it is counted, then by HSE06's own states, at +1 and 0, (+1/0) lies 0.26 eV inside the conduction band. The energy of so spread an electron depends on the cell. At its one k-point, the perfect crystal's lowest empty level lies 0.51 eV above the conduction-band bottom, and the electron gains up to 0.10 eV by exchange with itself.", "The remaining notes are on the crystal's structure and ground state.", "At its size, the gap in r²SCAN is typically 20 to 40% too narrow, by our tests, and can be under half the real one."], "on_the_method": {"known_error": "Twenty donors' levels were 0.13 eV from measured ones on average, but the eight deeper than 0.1 eV were 0.3 off and the worst 1.2."}}, "run_times": {"this_property": ["Our DFT code, r²SCAN single point (8 atoms, 64 k-points): 8 s on 4 vCPUs (AMD EPYC).", "Our DFT code, HSE06 single point (8 atoms, 147 k-points): 25 s on 16 vCPUs (Intel Xeon).", "Our DFT code, r²SCAN single point with band energies (8 atoms, 147 k-points, bands at 4 k-points): 6 s on 4 vCPUs (Intel Xeon).", "Our DFT code, r²SCAN DFPT Γ-point phonons, permittivity and Born charges with their ground state (8 atoms, 256 k-points, further k-points of its own for the field's response): 48 s on 16 vCPUs (AMD EPYC).", "pydefect, finite-size charge corrections, 8 runs: 2 to 3 s each on 4 vCPUs, summing to 19 s.", "Its runs, timed or not, include those on the perfect crystal, and the semilocal search for the defect's structures."]}}